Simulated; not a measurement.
{"formula": "ZrTaCo2", "space_group": "P2_1/m", "property": "altermagnetism and spin splitting", "method": {"name": "r²SCAN", "program": "dft", "known_error": "Its classing of a given order agreed with a second analysis for all 137 antiferromagnets in our tests, so it is as sure as the calculated order and structure."}, "notes": ["The values leave out spin–orbit coupling.", "The remaining notes are on the crystal's structure and ground state.", "r²SCAN puts the magnetic metals Cr, Fe and Co too low in energy beside many of their compounds, so one that has been made can seem unstable, most of all where that element is among its competing phases.", "r²SCAN can give a metal moments that are too large, or that the real one lacks, and can choose the wrong order."], "structure": {"cell": {"a": 4.988, "b": 4.065, "c": 6.218, "beta": 105.11}, "sites": [["Zr", "2e", 0.2188, 0.25, 0.4347], ["Ta", "2e", 0.2203, 0.25, 0.9392], ["Co", "2e", 0.6696, 0.25, 0.2677], ["Co", "2e", 0.6832, 0.25, 0.8104]], "relaxed_in": "r²SCAN", "starting_structure": "a calculated one from the Alexandria database"}, "values": {"is_altermagnet": false, "largest_spin_moment_within_a_sphere_μB": 0.86}, "ground_state": {"method": "r²SCAN", "program": "dft", "energy_above_hull_meV_per_atom": 85, "magnetic_order": "antiferromagnetic"}, "notes_on_the_results": {"notes": ["In the calculated order, spins are opposed in all of the Co1–Co2 pairs at 2.65 Å and in none at 2.86 Å. An element's sites are numbered as they come in the structure. The real crystal's pattern can be another.", "It isn't an altermagnet, since an inversion takes one spin's atoms to the other's, which makes the two spins' bands the same at every k-point. None of the orders that were searched is one."]}}